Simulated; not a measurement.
{"formula": "HfO2", "space_group": "C2/m", "property": "effective masses", "method": {"name": "r²SCAN without spin–orbit coupling or phonons, as the bare bands' conductivity masses, averaged over each edge's carriers at 300 K", "program": "The DFT code and BoltzTraP2 26.3.1", "known_error": "We have no test on bands as narrow as its holes', whose masses depend strongly on the functional, and whose real carriers often hop as small polarons, while in our tests the electrons' masses of 12 semiconductors were 8% off HSE06's."}, "notes": ["A carrier's mass is the harmonic mean over directions.", "The distance to the next band is the least at one k-point, among the states within 0.1 eV of the edge.", "Coordinates of k are in the reciprocal axes of the conventional cell.", "The remaining notes are on the crystal's structure and ground state.", "The gap in r²SCAN is typically 20 to 30% too narrow, by our tests."], "structure": {"cell": {"a": 13.132, "b": 3.963, "c": 6.994, "beta": 107.14}, "sites": [["Hf", "4i", 0.101, 0, 0.211], ["Hf", "4i", 0.1932, 0, 0.7876], ["O", "4i", 0.0591, 0, 0.8775], ["O", "4i", 0.1302, 0, 0.5037], ["O", "4i", 0.261, 0, 0.1468], ["O", "4i", 0.3567, 0, 0.7926]], "relaxed_in": "r²SCAN", "starting_structure": "a calculated one from the Alexandria database"}, "values": {"electron_mass_mₑ": 2.3, "electron_masses_by_direction_mₑ": {"along b": 1.4, "at 6° from the normal to the bc plane": 2.3, "at 6° from c": 6.1}, "electron_density_of_states_mass_mₑ": 3.3, "effective_density_of_conduction_states_at_300_K_per_cm3": 1.5e+20, "conduction_bottom_at": "zone-boundary point k = (0, 0, 0.5)", "distance_to_the_next_conduction_band_eV": 0.26, "hole_mass_mₑ": 6.4, "hole_masses_by_direction_mₑ": {"at 19° from [101]": 3.8, "along b": 8.6, "at 16° from [10−1]": 11}, "hole_density_of_states_mass_mₑ": 11, "effective_density_of_valence_states_at_300_K_per_cm3": 9.2e+20, "valence_top_at": "near k = (1, 0.28, −0.5)", "distance_to_the_next_valence_band_eV": 0.01}, "ground_state": {"method": "r²SCAN", "program": "dft", "energy_above_hull_meV_per_atom": 82, "magnetic_order": "none"}, "notes_on_the_results": {"notes": ["The remaining notes are on the crystal's structure and ground state.", "The crystal lies 82 meV per atom above another structure of this formula, a measured one (COD 1528988) in space group P2_1/c."]}, "run_times": {"this_property": ["r²SCAN single point with band energies, 2 runs (12 atoms, 72 k-points): 12 s (bands at 2 k-points) and 27 s (bands at 86 k-points) on 4 vCPUs (Intel Xeon).", "r²SCAN single point with band energies, 4 runs (12 atoms, 72 k-points): from 7 s (bands at 196 k-points) to 23 s (bands at 320 k-points) on 16 vCPUs, summing to 54 s.", "BoltzTraP2, band interpolation and Boltzmann transport (12 atoms, 7 bands, 536 irreducible k-points): 9 s on 4 vCPUs (AMD EPYC).", "Together these used 18 vCPU-minutes."]}}